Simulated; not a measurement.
{"reaction": "InMe2Ph → InMe2 + Ph", "what": "Loss of Ph from dimethyl(phenyl)indium as a radical, in the gas", "ligands": {"Me": "methyl", "Ph": "phenyl"}, "about": "Each species is calculated as one uncharged molecule in vacuum, in its lowest form found, whatever its form in a real solid, liquid or vapour. Molecules are chosen to fill series, and some have never been made.", "series": ["Loss of Ph from MMe2Ph as a radical, in the gas", "Loss of X from InMe2X as a radical, in the gas", "Loss of Ph from InPhZ2 as a radical, in the gas"], "method": {"program": "The DFT code, in Gaussian basis sets, with all electrons and scalar relativity (X2C).", "structures": "Shapes, conformers and spins were searched with the learned potential OrbMol-v2. The lowest few of each spin were then relaxed in PBE0-D3(BJ), which also gave the harmonic vibrations. That used x2c-TZVPPall on C and H, and the energies' basis on other atoms.", "energies": "Single points on those structures, each with a search for lower electronic states, in x2c-TZVPPall (quadruple zeta from K on) with added diffuse functions, and with no counterpoise correction. Open shells are unrestricted, and so is a singlet where that lowers it. Each species has the spin that is lowest in ωB97M-V, which is the main method. ωB97M(2) is a double hybrid.", "CCSD(T)": "On restricted Hartree–Fock orbitals, in x2c-TZVPPall, plus MP2's change on going to x2c-QZVPPall with added diffuse functions. Hf to Hg instead have cc-pwCVTZ-PP and cc-pwCVQZ-PP, with core potentials. The valence is correlated, with any shells just under it, and the rest is frozen. It isn't extrapolated to a complete basis.", "thermal_terms": "An ideal gas at 1 bar, of rigid rotors with PBE0-D3(BJ)'s unscaled harmonic vibrations. The entropy of modes under about 100 cm⁻¹ is damped by Grimme's formula. Only one conformer counts, so entropies and free energies of floppy molecules are rough. All the methods share these terms, and the spin–orbit shift.", "charges_and_bond_orders": "Intrinsic charges and spin populations come from the DFT code's own form of intrinsic atomic orbitals, and bond orders are Wiberg–Mayer indices in similar orbitals.", "spin_orbit_coupling": "Its shift is that of self-consistent two-component PBE0, in a triple-zeta basis with spin–orbit core potentials on heavy atoms. A light degenerate radical has its first-order lowering instead, and a free F, Cl or Br atom has its hydride's shift plus that lowering (an atom's from the DFT code's built-in PBE atom)."}, "check_against_measurements": "This reaction counts as unchecked, as the check had too few cases like it. On 36 measured main-group bond enthalpies (nearly all to H, halogens or alkyls, and none of them to Ga or In), ωB97M-V is off by a mean of 10 kJ/mol (3.1%), and passes the marks that were set beforehand.", "check_of_the_search": "Of 139 random reactions that were searched again, with 2.5 times the effort and other random starts, 0 of 263 species and 2 of 32 saddles came out over 4 kJ/mol lower. The largest fall in a barrier was 41 kJ/mol (13%). The reaction enthalpies moved by a mean of 0.1 kJ/mol (0.04%). That leaves out 1 whose repeat hadn't ended.", "products_less_reactants": {"enthalpy_at_298_K_kJ_per_mol": {"ωB97M-V": 315.0, "PBE0-D3(BJ)": 298.0, "r²SCAN-D4": 279.0, "ωB97M(2)": 318.9, "CCSD(T)": 314.6}, "agreement": "The 5 values agree on its sign. They span 40 kJ/mol, or 13% of ωB97M-V's.", "its_parts_kJ_per_mol": {"ωB97M-V electronic energy": 325.0, "spin–orbit shift": -0.1, "PBE0-D3(BJ) zero-point energy": -9.6, "heating to 298 K": -0.3}, "PBE0-D3(BJ)_entropy_at_298_K_J_per_mol_K": 177, "ωB97M-V_Gibbs_energy_at_1_bar_kJ_per_mol": {"298 K": 262, "500 K": 224, "700 K": 186}, "D3(BJ)_dispersion's_part_of_PBE0's_value_kJ_per_mol": 11.0}, "the_broken_bond_in_PBE0-D3(BJ)": {"ligand": "Ph", "distances_Å": {"In–C": 2.155}, "bond_order": 0.82, "relaxed_force_constant_N_per_m": 195, "ligand's_intrinsic_charge_e": -0.32, "ligand's_Bader_charge_e": -0.45, "electronic_energy_to_part_the_unrelaxed_fragments_kJ_per_mol": 324, "their_relaxation_afterwards_kJ_per_mol": {"the rest": -2, "the ligand": -14}}, "ceilings_on_the_rate": {"method": "A rough ceiling, as no path was searched: the equilibrium constant, times the rate at which the two products would rejoin if every collision of hard spheres 5 Å across did so, and at most kT/h. A barrier to rejoining, a change of spin or the need to line up makes the real rate lower, perhaps by powers of ten. It's the forward rate alone, in the high-pressure limit, so a small molecule at a reactor's pressure can be far slower, and a surface far faster. The rates aren't checked against measurements, and an error of 10 kJ/mol changes one 8-fold at 300 °C. The methods share their entropies, whose error can be tenfold too, and isn't in the spread.", "200 °C": {"log10_of_the_rate_per_s": {"ωB97M-V": -15.6, "PBE0-D3(BJ)": -13.7, "r²SCAN-D4": -11.6, "ωB97M(2)": -16.0, "CCSD(T)": -15.5}, "spread_across_methods_in_powers_of_ten": 4.4, "in_ωB97M-V": {"set_by": "the products' parting", "ΔH_kJ_per_mol": 313, "log10_of_the_prefactor_of_exp(−ΔH/RT)_per_s": 19.0}}, "300 °C": {"log10_of_the_rate_per_s": {"ωB97M-V": -9.5, "PBE0-D3(BJ)": -7.9, "r²SCAN-D4": -6.2, "ωB97M(2)": -9.8, "CCSD(T)": -9.4}, "spread_across_methods_in_powers_of_ten": 3.6, "in_ωB97M-V": {"set_by": "the products' parting", "ΔH_kJ_per_mol": 312, "log10_of_the_prefactor_of_exp(−ΔH/RT)_per_s": 19.0}}, "400 °C": {"log10_of_the_rate_per_s": {"ωB97M-V": -5.2, "PBE0-D3(BJ)": -3.9, "r²SCAN-D4": -2.4, "ωB97M(2)": -5.5, "CCSD(T)": -5.1}, "spread_across_methods_in_powers_of_ten": 3.1, "in_ωB97M-V": {"set_by": "the products' parting", "ΔH_kJ_per_mol": 311, "log10_of_the_prefactor_of_exp(−ΔH/RT)_per_s": 18.9}}}, "species": [{"species": "InMe2Ph", "name": "dimethyl(phenyl)indium", "formula": "C8H11In", "spin": "singlet", "starts_relaxed": {"by the learned potential": 24, "by DFT, until clearly higher": 1}, "in_PBE0-D3(BJ)": {"bonds_to_the_centre": [{"ligand": "Me", "count": 2, "distances_Å": {"In–C": 2.159}, "bond_order": 0.86, "relaxed_force_constant_N_per_m": 188, "ligand's_intrinsic_charge_e": -0.33}, {"ligand": "Ph", "count": 1, "distances_Å": {"In–C": 2.155}, "bond_order": 0.82, "relaxed_force_constant_N_per_m": 195, "ligand's_intrinsic_charge_e": -0.32}], "angles_degrees": {"C–In–C": [117, 118, 125]}, "centre's_charge_e": {"intrinsic": 0.97, "Bader": 1.25}, "dipole_moment_D": 0.22, "highest_filled_level_eV": -7.05, "orbital_gap_eV": 5.83, "zero_point_energy_kJ_per_mol": 421.5, "entropy_at_298_K_J_per_mol_K": 451, "strongest_harmonic_infrared_bands_[cm⁻¹,km/mol]": [[512, 43], [694, 48], [728, 143], [3156, 36], [3192, 32]], "atoms_Å": "In 0.000 0.000 0.000; C 1.388 0.531 -1.566; H 1.445 -0.267 -2.308; H 2.386 0.720 -1.173; H 1.040 1.432 -2.075; C 0.406 0.180 2.112; H -0.162 1.017 2.525; H 0.094 -0.724 2.639; H 1.464 0.354 2.304; C -2.258 -0.888 -1.952; C -3.498 -1.368 -2.349; C -4.443 -1.715 -1.395; C -4.143 -1.581 -0.047; C -2.900 -1.101 0.341; C -1.931 -0.744 -0.601; H -1.533 -0.623 -2.716; H -3.729 -1.471 -3.403; H -5.413 -2.090 -1.701; H -4.879 -1.850 0.702; H -2.687 -1.004 1.401"}}, {"species": "InMe2", "name": "dimethylindium", "formula": "C2H6In", "spin": "doublet", "⟨S²⟩_in_ωB97M-V": 0.754, "starts_relaxed": {"by the learned potential": 16, "by DFT, until clearly higher": 1}, "in_PBE0-D3(BJ)": {"bonds_to_the_centre": [{"ligand": "Me", "count": 2, "distances_Å": {"In–C": 2.196}, "bond_order": 0.87, "relaxed_force_constant_N_per_m": 154, "ligand's_intrinsic_charge_e": -0.31}], "angles_degrees": {"C–In–C": [118]}, "centre's_charge_e": {"intrinsic": 0.63, "Bader": 0.77}, "centre's_intrinsic_spin_population": 0.71, "dipole_moment_D": 0.25, "highest_filled_level_eV": -4.88, "orbital_gap_eV": 2.68, "zero_point_energy_kJ_per_mol": 181.3, "entropy_at_298_K_J_per_mol_K": 340, "strongest_harmonic_infrared_bands_[cm⁻¹,km/mol]": [[467, 48], [718, 47], [3043, 39], [3134, 24], [3164, 14]], "atoms_Å": "In 0.000 0.000 0.000; C 1.225 0.946 -1.559; H 1.843 1.720 -1.097; H 1.878 0.186 -1.992; H 0.613 1.384 -2.345; C 0.968 -0.555 1.892; H 0.259 -0.539 2.718; H 1.372 -1.564 1.794; H 1.788 0.138 2.093"}}, {"species": "Ph", "name": "phenyl radical", "formula": "C6H5", "smiles": "[c]1ccccc1", "spin": "doublet", "⟨S²⟩_in_ωB97M-V": 0.759}], "run_times": ["search over shapes, conformers and spins, with the learned potential OrbMol-v2, 3 runs (9 to 20 atoms): 17 to 85 s each on 4 vCPUs (AMD EPYC).", "PBE0-D3(BJ) relaxations and vibrations, in the DFT code (20 atoms): 244 s on 8 vCPUs (AMD EPYC).", "single points in four functionals, with PBE0's charges and bond orders, in the DFT code (20 atoms): 163 s on 8 vCPUs (AMD EPYC).", "PBE0-D3(BJ) relaxations and vibrations, in the DFT code, 2 runs (9 to 11 atoms): 28 to 76 s each on 4 vCPUs (AMD EPYC).", "single points in four functionals, with PBE0's charges and bond orders, in the DFT code, 2 runs (9 to 11 atoms): 41 to 70 s each on 4 vCPUs (AMD EPYC).", "PBE0 single points without and with spin–orbit coupling, in the DFT code (20 atoms): 21 s on 8 vCPUs (AMD EPYC).", "CCSD(T) in a triple-zeta basis, and MP2 in a quadruple-zeta one, in the DFT code (20 atoms): 308 s on 32 vCPUs (AMD EPYC).", "PBE0 single points without and with spin–orbit coupling, in the DFT code, 2 runs (9 to 11 atoms): 17 to 22 s each on 4 vCPUs (AMD EPYC).", "CCSD(T) in a triple-zeta basis, and MP2 in a quadruple-zeta one, in the DFT code (9 atoms): 49 s on 8 vCPUs (AMD EPYC).", "CCSD(T) in a triple-zeta basis, and MP2 in a quadruple-zeta one, in the DFT code (11 atoms): 76 s on 16 vCPUs (AMD EPYC).", "PBE0-D3(BJ) single points of the two unrelaxed fragments, in the DFT code (9 atoms): 9 s on 8 vCPUs (AMD EPYC)."]}